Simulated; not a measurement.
{"formula": "Fe3B7O13F", "space_group": "R3c", "property": "band gap and magnetic moments under pressure", "method": {"name": "r²SCAN+U (U = 2.5 eV on Fe), from cells of slightly less and more volume with the shape and atoms relaxed, at 0 K", "program": "dft", "known_error": "In our tests of r²SCAN on nine mostly stiff crystals without moments, the gap's dE/d ln V was on average 1.0 eV from the measured one and its dE/dP 7 meV per GPa, though a soft crystal's error per GPa can be many times that, and those tests say nothing of a magnet's slopes."}, "notes": ["The remaining notes are on the crystal's structure and ground state.", "In our tests on oxides, the gap in r²SCAN with a U missed measured ones by 0.5 eV on average, and was about as often too wide as too narrow.", "r²SCAN+U can choose the wrong magnetic order, or give one to a crystal that really has none."], "caution": "Some of these results are doubtful; see the notes after them.", "structure": {"cell": {"a": 8.563, "c": 21.191}, "sites": [["Fe", "18b", 0.0542, 0.5246, 0], ["B", "6a", 0, 0, 0.1123], ["B", "18b", 0.005, 0.4989, 0.2594], ["B", "18b", 0.0995, 0.204, 0.4808], ["O", "6a", 0, 0, 0.497], ["O", "18b", 0.0256, 0.2272, 0.9229], ["O", "18b", 0.0258, 0.4439, 0.6976], ["O", "18b", 0.0722, 0.3745, 0.1389], ["O", "18b", 0.1609, 0.0027, 0.6149], ["F", "6a", 0, 0, 0.3103]], "relaxed_in": "r²SCAN+U (U = 2.5 eV on Fe)", "starting_structure": "a guess, made by putting other elements into another crystal's structure, and relaxing or resizing it with learned potentials"}, "values": {"gap_slope_with_pressure_meV_per_GPa": -4.5, "gap_slope_with_log_volume_eV": 0.65, "least_direct_gap_slope_with_log_volume_eV": 0.65, "log_moment_slope_with_log_volume": 0.02, "hydrostatic_bulk_modulus_GPa": 147}, "ground_state": {"method": "r²SCAN+U", "program": "dft", "energy_above_hull_meV_per_atom": 0, "band_gap_eV": 3.35, "magnetic_order": "antiferromagnetic", "kind_of_order_is_decided_in_this_method": false}, "notes_on_the_results": {"notes": ["With 2% less and more volume (steps of 0.02 in ln V), and the shape and atoms relaxed, in the same magnetic order, the pressure changes by +3.02 and −2.84 GPa, which is a bulk modulus of 147 GPa. Each 1% of volume changes a by 0.27% and c by 0.46%.", "The r²SCAN+U gap changes by −13 meV when squeezed and by +13 meV when stretched, so dE/d ln V is 0.65 eV and dE/dP is −4.5 meV per GPa.", "The gap stays direct, so the least direct gap has nearly the same slope.", "The integral of the spin density's size, which is 0.50 μB per atom, changes by −0.04% when squeezed and by +0.04% when stretched, so d ln m/d ln V is 0.02.", "A slope of under 1 eV in the volume is within the method's error, so even its sign is unsure.", "The remaining notes are on the crystal's structure and ground state.", "The magnetic order is undecided, since the lowest states are too close to rank with confidence."]}, "run_times": {"this_property": ["r²SCAN+U relaxation in a fixed cell, 9 runs (48 atoms, 108 k-points, spin-polarised): from 8.4 min (4 steps) to 17 min (6 steps) on 16 vCPUs (AMD EPYC), summing to 1.8 h.", "r²SCAN+U single point with band energies, 3 runs (48 atoms, 108 k-points, bands at 48 k-points, spin-polarised): 3.0 to 4.3 min each on 16 vCPUs (AMD EPYC), summing to 11 min.", "Together these used 31 vCPU-hours."]}}